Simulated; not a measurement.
{"formula": "Ta2NiGe", "space_group": "P-1", "property": "electric field gradients and quadrupole couplings", "method": {"name": "r²SCAN", "program": "our DFT code", "known_error": "In our tests on 74 crystals, 83 quadrupole couplings of various elements lay typically 10% from the measured ones, and within 25% four times in five, though small ones can be far off."}, "notes": ["The gradients are for atoms at rest. Vzz is the tensor's principal value of largest size. A coupling is the size of eQVzz/h, for the isotope's tabulated quadrupole moment Q (Stone, IAEA, INDC(NDS)-0833, 2021). A site's number counts its element's sites in the structure's order.", "Spin–orbit coupling is left out, which can move the gradients at and beside Ta. In our tests it moved some heavy elements' by next to nothing, and Bi's in Bi₂Se₃ by over half.", "The gradient at Ni is less sure than the known error says. In our repeats of gradients over 0.3 × 10²¹ V/m² that passed our other checks, our DFT code's and VASP's sizes differed by over a quarter at 17 of 48 sites of Ni and 12 of 44 of Ir, against 4% of all others."], "caution": "Some of these results are doubtful; see the notes after them.", "values": {"sites": {"Ta1": {"Vzz_1e21_V_per_m2": -8.55, "asymmetry": 0.82, "isotope": "181Ta", "quadrupole_coupling_size_MHz": 655, "highest_NQR_line_MHz": 130}, "Ta2": {"Vzz_1e21_V_per_m2": -8.88, "asymmetry": 0.64, "isotope": "181Ta", "quadrupole_coupling_size_MHz": 680, "highest_NQR_line_MHz": 139}, "Ni": {"Vzz_1e21_V_per_m2": 3.0, "asymmetry": 0.57, "isotope": "61Ni", "quadrupole_coupling_size_MHz": 11.8, "highest_NQR_line_MHz": 6.19}, "Ge": {"Vzz_1e21_V_per_m2": 9.5, "asymmetry": 0.31, "Vzz_axis": "at 88° to its shortest bond (to Ni)", "isotope": "73Ge", "quadrupole_coupling_size_MHz": 45.0, "highest_NQR_line_MHz": 7.45}}}, "structure": {"cell": {"a": 5.024, "b": 5.076, "c": 5.093, "alpha": 105.03, "beta": 104.15, "gamma": 90.8}, "sites": [["Ta", "2i", 0.152, 0.2693, 0.1136], ["Ta", "2i", 0.2489, 0.8611, 0.5161], ["Ni", "2i", 0.379, 0.8055, 0.0409], ["Ge", "2i", 0.2806, 0.3988, 0.6728]], "relaxed_in": "r²SCAN", "starting_structure": "a calculated one from the Alexandria database"}, "ground_state": {"method": "r²SCAN", "program": "our DFT code", "energy_above_hull_meV_per_atom": 65, "magnetic_order": "none"}, "notes_on_the_results": {"notes": ["By Löwdin's projections, Ge's p orbital along the axis of Vzz holds 1.01 electrons, and the two across it 1.11 each on average. These counts move charge from anions to cations, so they compare only between sites with like neighbours, and to about 0.03 electron. In our tests an imbalance of under 0.2 electron followed the gradient poorly.", "At Ta1, Ta2 and Ni, a coarser mesh of k-points may change the gradient by up to a quarter, or by 0.04 × 10²¹ V/m² where it is small.", "Where the asymmetry is near 1, Vzz's sign and axis say little."]}, "run_times": {"this_property": ["Our DFT code, r²SCAN single point with electric field gradients, 2 runs (8 atoms): 38 s (1,638 k-points) and 70 s (3,456 k-points) on 16 vCPUs (AMD EPYC).", "Our DFT code, r²SCAN single point (8 atoms, 770 k-points): 25 s on 16 vCPUs (AMD EPYC).", "Together these used 35 vCPU-minutes."]}}